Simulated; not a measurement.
{"series": "The ions of CoCl2X, in the gas", "what_changes": "the ligand X", "about": "These values are gathered from the members' own records, and the series may have further members that aren't given here. A pair of members is compared in the methods that have both. The methods disagree on it if two put it in opposite orders, each by more than any stated margin, and it's otherwise too close to tell if one is within that margin. Signs are counted likewise. A percentage is null where the mean size is within the margin. Agreement between methods doesn't show that they're right.", "quantities": [{"quantity": "the vertical ionisation energy, in eV", "methods_and_checks": ["Single points in PySCF, in a triple-zeta basis with diffuse functions (quadruple zeta for CCSD(T)), on ωB97X-D3(BJ) structures, with a shared spin–orbit shift and, unless the value is vertical, zero-point energy. A member may never have been made. The check that follows covers only the members that are marked as within it. On 24 measured vertical ionisation energies of transition metals' compounds (d⁰ and d¹⁰ halides and oxides, metallocenes and two carbonyls), ωB97M-V is off by a mean of 0.22 eV (2.3%), which passes the limit of 5% that was set beforehand, as do its trends."], "members": [{"member": "CoHCl2 (X = H)", "note": "In the reference determinant of CCSD(T), CoHCl2 is a mixture of spins (⟨S²⟩ is 2.32, against 2.00 for a pure triplet), which makes CCSD(T) and B2GP-PLYP-D3(BJ) less sure.", "ωB97M-V": 10.48, "PBE0-D3(BJ)": 10.15, "r²SCAN-D4": 9.78, "B2GP-PLYP-D3(BJ)": 10.26, "CCSD(T)": 10.22}, {"member": "CoFCl2 (X = F)", "ωB97M-V": 11.79, "PBE0-D3(BJ)": 11.51, "r²SCAN-D4": 11.09, "B2GP-PLYP-D3(BJ)": 11.74, "CCSD(T)": 11.67}, {"member": "CoCl3 (X = Cl)", "ωB97M-V": 11.4, "PBE0-D3(BJ)": 11.08, "r²SCAN-D4": 10.67, "B2GP-PLYP-D3(BJ)": 11.5, "CCSD(T)": 11.28}, {"member": "CoCl2Br (X = Br)", "ωB97M-V": 10.85, "PBE0-D3(BJ)": 10.71, "r²SCAN-D4": 10.65, "B2GP-PLYP-D3(BJ)": 10.85, "CCSD(T)": 10.95}, {"member": "CoCl2(NH2) (X = NH2, amido)", "note": "In B2GP-PLYP-D3(BJ), CoCl2(NH2) slid away from the electronic state that it started in.", "ωB97M-V": 10.05, "PBE0-D3(BJ)": 9.81, "r²SCAN-D4": 9.54, "B2GP-PLYP-D3(BJ)": 9.76, "CCSD(T)": 9.89}, {"member": "CoCl2(OH) (X = OH, hydroxo)", "ωB97M-V": 11.13, "PBE0-D3(BJ)": 10.8, "r²SCAN-D4": 10.39, "B2GP-PLYP-D3(BJ)": 11.35, "CCSD(T)": 11.07}], "agreement": {"margin": 0.05, "all methods": {"on_each_member's_sign": {"agree": 6, "disagree": 0}, "on_each_pair's_order": {"agree": 13, "disagree": 1, "too_close_to_tell": 1}}, "PBE0-D3(BJ) against ωB97M-V": {"on_each_member's_sign": {"agree": 6, "disagree": 0}, "on_each_pair's_order": {"agree": 15, "disagree": 0}, "mean_difference": -0.273, "mean_absolute_difference_as_percent_of_the_mean_size": 2.5, "mean_absolute_difference_in_changes_between_members_as_percent_of_their_mean_size": 10.7}, "r²SCAN-D4 against ωB97M-V": {"on_each_member's_sign": {"agree": 6, "disagree": 0}, "on_each_pair's_order": {"agree": 13, "disagree": 1, "too_close_to_tell": 1}, "mean_difference": -0.597, "mean_absolute_difference_as_percent_of_the_mean_size": 5.4, "mean_absolute_difference_in_changes_between_members_as_percent_of_their_mean_size": 28.6}, "B2GP-PLYP-D3(BJ) against ωB97M-V": {"on_each_member's_sign": {"agree": 6, "disagree": 0}, "on_each_pair's_order": {"agree": 15, "disagree": 0}, "mean_difference": -0.04, "mean_absolute_difference_as_percent_of_the_mean_size": 1.3, "mean_absolute_difference_in_changes_between_members_as_percent_of_their_mean_size": 30.3}, "CCSD(T) against ωB97M-V": {"on_each_member's_sign": {"agree": 6, "disagree": 0}, "on_each_pair's_order": {"agree": 15, "disagree": 0}, "mean_difference": -0.103, "mean_absolute_difference_as_percent_of_the_mean_size": 1.2, "mean_absolute_difference_in_changes_between_members_as_percent_of_their_mean_size": 17.9}}}, {"quantity": "the adiabatic ionisation energy, in eV", "methods_and_checks": ["Single points in PySCF, in a triple-zeta basis with diffuse functions (quadruple zeta for CCSD(T)), on ωB97X-D3(BJ) structures, with a shared spin–orbit shift and, unless the value is vertical, zero-point energy. A member may never have been made. Each ion has the lowest form that any start reached. Other isomers weren't searched for, and may lie lower. The check that follows covers only the members that are marked as within it. On 23 measured adiabatic ionisation energies of transition metals' compounds (small oxides, carbonyls, Cp compounds and three monofluorides), ωB97M-V is off by a mean of 0.22 eV (2.9%), which passes the limit of 5% that was set beforehand, as do its trends."], "members": [{"member": "CoHCl2 (X = H)", "note": "CoHCl2⁺ has 1 stretched or broken Co–H bond (2.89 Å) and 1 new Cl–H contact at a bonding distance (1.29 Å). So this value isn't comparable with an intact ion's. In the reference determinant of CCSD(T), CoHCl2 is a mixture of spins (⟨S²⟩ is 2.32, against 2.00 for a pure triplet), which makes CCSD(T) and B2GP-PLYP-D3(BJ) less sure.", "ωB97M-V": 8.09, "PBE0-D3(BJ)": 8.12, "r²SCAN-D4": 8.63, "B2GP-PLYP-D3(BJ)": 7.89, "CCSD(T)": 8.29}, {"member": "CoFCl2 (X = F)", "note": "CoFCl2⁺ has 1 new Cl–Cl contact at a bonding distance (2.01 Å). So this value isn't comparable with an intact ion's. In r²SCAN-D4 the adiabatic ionisation energy is above the vertical one, by up to 0.56 eV in electronic energy, which a method's own lowest structures and states couldn't give. These are single points on ωB97X-D3(BJ)'s, so at least one of the two values is poor there.", "ωB97M-V": 10.7, "PBE0-D3(BJ)": 10.95, "r²SCAN-D4": 11.64, "B2GP-PLYP-D3(BJ)": 10.79, "CCSD(T)": 10.99}, {"member": "CoCl3 (X = Cl)", "note": "CoCl3⁺ has 1 new Cl–Cl contact at a bonding distance (2.00 Å). So this value isn't comparable with an intact ion's. In r²SCAN-D4 the adiabatic ionisation energy is above the vertical one, by up to 0.81 eV in electronic energy, which a method's own lowest structures and states couldn't give. These are single points on ωB97X-D3(BJ)'s, so at least one of the two values is poor there. In r²SCAN-D4, CoCl3⁺ slid away from the electronic state that it started in.", "ωB97M-V": 10.55, "PBE0-D3(BJ)": 10.81, "r²SCAN-D4": 11.45, "B2GP-PLYP-D3(BJ)": 10.74, "CCSD(T)": 10.87}, {"member": "CoCl2Br (X = Br)", "note": "CoCl2Br⁺ has 1 new Cl–Br contact at a bonding distance (2.16 Å). So this value isn't comparable with an intact ion's. In r²SCAN-D4 the adiabatic ionisation energy is above the vertical one, by up to 0.28 eV in electronic energy, which a method's own lowest structures and states couldn't give. These are single points on ωB97X-D3(BJ)'s, so at least one of the two values is poor there. In r²SCAN-D4, CoCl2Br⁺ slid away from the electronic state that it started in.", "ωB97M-V": 10.06, "PBE0-D3(BJ)": 10.32, "r²SCAN-D4": 10.95, "B2GP-PLYP-D3(BJ)": 10.26, "CCSD(T)": 10.36}, {"member": "CoCl2(NH2) (X = NH2, amido)", "note": "In B2GP-PLYP-D3(BJ), CoCl2(NH2) slid away from the electronic state that it started in.", "ωB97M-V": 9.8, "PBE0-D3(BJ)": 9.63, "r²SCAN-D4": 9.49, "B2GP-PLYP-D3(BJ)": 9.46, "CCSD(T)": 9.71}, {"member": "CoCl2(OH) (X = OH, hydroxo)", "note": "CoCl2(OH)⁺ has 1 new Cl–O contact at a bonding distance (1.69 Å). So this value isn't comparable with an intact ion's. ωB97M-V is 0.35 eV from CCSD(T) for this value, so the main value is unsure. In r²SCAN-D4 the adiabatic ionisation energy is above the vertical one, by up to 0.91 eV in electronic energy, which a method's own lowest structures and states couldn't give. These are single points on ωB97X-D3(BJ)'s, so at least one of the two values is poor there.", "ωB97M-V": 10.35, "PBE0-D3(BJ)": 10.6, "r²SCAN-D4": 11.32, "B2GP-PLYP-D3(BJ)": 10.45, "CCSD(T)": 10.7}], "agreement": {"margin": 0.05, "all methods": {"on_each_member's_sign": {"agree": 6, "disagree": 0}, "on_each_pair's_order": {"agree": 14, "disagree": 0, "too_close_to_tell": 1}}, "PBE0-D3(BJ) against ωB97M-V": {"on_each_member's_sign": {"agree": 6, "disagree": 0}, "on_each_pair's_order": {"agree": 15, "disagree": 0}, "mean_difference": 0.147, "mean_absolute_difference_as_percent_of_the_mean_size": 2.0, "mean_absolute_difference_in_changes_between_members_as_percent_of_their_mean_size": 18.2}, "r²SCAN-D4 against ωB97M-V": {"on_each_member's_sign": {"agree": 6, "disagree": 0}, "on_each_pair's_order": {"agree": 15, "disagree": 0}, "mean_difference": 0.655, "mean_absolute_difference_as_percent_of_the_mean_size": 7.6, "mean_absolute_difference_in_changes_between_members_as_percent_of_their_mean_size": 48.8}, "B2GP-PLYP-D3(BJ) against ωB97M-V": {"on_each_member's_sign": {"agree": 6, "disagree": 0}, "on_each_pair's_order": {"agree": 14, "disagree": 0, "too_close_to_tell": 1}, "mean_difference": 0.00667, "mean_absolute_difference_as_percent_of_the_mean_size": 1.9, "mean_absolute_difference_in_changes_between_members_as_percent_of_their_mean_size": 24.9}, "CCSD(T) against ωB97M-V": {"on_each_member's_sign": {"agree": 6, "disagree": 0}, "on_each_pair's_order": {"agree": 15, "disagree": 0}, "mean_difference": 0.228, "mean_absolute_difference_as_percent_of_the_mean_size": 2.6, "mean_absolute_difference_in_changes_between_members_as_percent_of_their_mean_size": 16.5}}}, {"quantity": "the adiabatic electron affinity, in eV", "methods_and_checks": ["Single points in PySCF, in a triple-zeta basis with diffuse functions (quadruple zeta for CCSD(T)), on ωB97X-D3(BJ) structures, with a shared spin–orbit shift and, unless the value is vertical, zero-point energy. A member may never have been made. Each ion has the lowest form that any start reached. Other isomers weren't searched for, and may lie lower. The check that follows covers only the members that are marked as within it. On 36 measured adiabatic electron affinities of transition metals' compounds (mostly oxides and carbonyls, with only two halides), ωB97M-V is off by a mean of 0.20 eV (9.8%), which passes the limit of 12% that was set beforehand, as do its trends."], "members": [{"member": "CoHCl2 (X = H)", "note": "In the reference determinant of CCSD(T), CoHCl2 is a mixture of spins (⟨S²⟩ is 2.32, against 2.00 for a pure triplet), which makes CCSD(T) and B2GP-PLYP-D3(BJ) less sure.", "ωB97M-V": 3.4, "PBE0-D3(BJ)": 3.25, "r²SCAN-D4": 2.92, "B2GP-PLYP-D3(BJ)": 3.53, "CCSD(T)": 3.21}, {"member": "CoFCl2 (X = F)", "ωB97M-V": 4.42, "PBE0-D3(BJ)": 4.12, "r²SCAN-D4": 3.59, "B2GP-PLYP-D3(BJ)": 4.44, "CCSD(T)": 4.26}, {"member": "CoCl3 (X = Cl)", "ωB97M-V": 4.62, "PBE0-D3(BJ)": 4.29, "r²SCAN-D4": 3.75, "B2GP-PLYP-D3(BJ)": 4.54, "CCSD(T)": 4.41}, {"member": "CoCl2Br (X = Br)", "ωB97M-V": 4.64, "PBE0-D3(BJ)": 4.29, "r²SCAN-D4": 3.75, "B2GP-PLYP-D3(BJ)": 4.51, "CCSD(T)": 4.41}, {"member": "CoCl2(NH2) (X = NH2, amido)", "note": "In B2GP-PLYP-D3(BJ), CoCl2(NH2) slid away from the electronic state that it started in.", "ωB97M-V": 3.62, "PBE0-D3(BJ)": 3.29, "r²SCAN-D4": 2.84, "B2GP-PLYP-D3(BJ)": 3.82, "CCSD(T)": 3.5}, {"member": "CoCl2(OH) (X = OH, hydroxo)", "ωB97M-V": 3.97, "PBE0-D3(BJ)": 3.67, "r²SCAN-D4": 3.17, "B2GP-PLYP-D3(BJ)": 3.96, "CCSD(T)": 3.79}], "agreement": {"margin": 0.05, "all methods": {"on_each_member's_sign": {"agree": 6, "disagree": 0}, "on_each_pair's_order": {"agree": 13, "disagree": 1, "too_close_to_tell": 1}}, "PBE0-D3(BJ) against ωB97M-V": {"on_each_member's_sign": {"agree": 6, "disagree": 0}, "on_each_pair's_order": {"agree": 13, "disagree": 0, "too_close_to_tell": 2}, "mean_difference": -0.293, "mean_absolute_difference_as_percent_of_the_mean_size": 7.1, "mean_absolute_difference_in_changes_between_members_as_percent_of_their_mean_size": 11.6}, "r²SCAN-D4 against ωB97M-V": {"on_each_member's_sign": {"agree": 6, "disagree": 0}, "on_each_pair's_order": {"agree": 13, "disagree": 1, "too_close_to_tell": 1}, "mean_difference": -0.775, "mean_absolute_difference_as_percent_of_the_mean_size": 18.8, "mean_absolute_difference_in_changes_between_members_as_percent_of_their_mean_size": 24.4}, "B2GP-PLYP-D3(BJ) against ωB97M-V": {"on_each_member's_sign": {"agree": 6, "disagree": 0}, "on_each_pair's_order": {"agree": 14, "disagree": 0, "too_close_to_tell": 1}, "mean_difference": 0.0217, "mean_absolute_difference_as_percent_of_the_mean_size": 2.3, "mean_absolute_difference_in_changes_between_members_as_percent_of_their_mean_size": 23.9}, "CCSD(T) against ωB97M-V": {"on_each_member's_sign": {"agree": 6, "disagree": 0}, "on_each_pair's_order": {"agree": 14, "disagree": 0, "too_close_to_tell": 1}, "mean_difference": -0.182, "mean_absolute_difference_as_percent_of_the_mean_size": 4.4, "mean_absolute_difference_in_changes_between_members_as_percent_of_their_mean_size": 7.4}}}, {"quantity": "the peak of the total cross section for ionisation by electrons, in Å²", "methods_and_checks": ["The binary-encounter-Bethe (BEB) model, on PySCF's Hartree–Fock orbitals with its threshold moved to DFT's ionisation energy, or on G₀W₀'s levels from ωB97X-D3(BJ). Both have core potentials beyond Ne. On 1 measured peak cross section of a transition metal's compound, BEB on Hartree–Fock's levels is off by 0.30 Å² (2.0%), but that is too few to judge."], "members": [{"member": "CoHCl2 (X = H)", "note": "In the reference determinant of CCSD(T), CoHCl2 is a mixture of spins (⟨S²⟩ is 2.32, against 2.00 for a pure triplet), which makes CCSD(T) and B2GP-PLYP-D3(BJ) less sure.", "BEB on Hartree–Fock's levels": 9.27, "BEB on G₀W₀'s levels": 10.1}, {"member": "CoFCl2 (X = F)", "BEB on Hartree–Fock's levels": 9.13, "BEB on G₀W₀'s levels": 10.4}, {"member": "CoCl3 (X = Cl)", "BEB on Hartree–Fock's levels": 11.3, "BEB on G₀W₀'s levels": 12.7}, {"member": "CoCl2Br (X = Br)", "BEB on Hartree–Fock's levels": 12.0, "BEB on G₀W₀'s levels": 13.5}, {"member": "CoCl2(NH2) (X = NH2, amido)", "note": "In B2GP-PLYP-D3(BJ), CoCl2(NH2) slid away from the electronic state that it started in.", "BEB on Hartree–Fock's levels": 11.3, "BEB on G₀W₀'s levels": 12.4}, {"member": "CoCl2(OH) (X = OH, hydroxo)", "BEB on Hartree–Fock's levels": 10.1, "BEB on G₀W₀'s levels": 11.5}], "agreement": {"BEB on G₀W₀'s levels against BEB on Hartree–Fock's levels": {"on_each_member's_sign": {"agree": 6, "disagree": 0}, "on_each_pair's_order": {"agree": 13, "disagree": 1, "too_close_to_tell": 1}, "mean_difference": 1.25, "mean_absolute_difference_as_percent_of_the_mean_size": 11.9, "mean_absolute_difference_in_changes_between_members_as_percent_of_their_mean_size": 20.2}}}, {"quantity": "the mean static electronic polarisability, in Å³", "methods_and_checks": ["ωB97M-V without its VV10 term, in PySCF, with all electrons in x2c-TZVPPall and diffuse functions. The polarisability is the electronic part alone, from the dipole in small static fields. The check that follows covers only the members that are marked as within it. On 16 measured polarisabilities (of hydrides, halides, three metallocenes and OsO4), ωB97M-V is off by a mean of 0.31 Å³ (3.6%), which passes the limit of 6% that was set beforehand, as do its trends."], "members": [{"member": "CoHCl2 (X = H)", "note": "In the reference determinant of CCSD(T), CoHCl2 is a mixture of spins (⟨S²⟩ is 2.32, against 2.00 for a pure triplet), which makes CCSD(T) and B2GP-PLYP-D3(BJ) less sure.", "ωB97M-V": 8.96}, {"member": "CoFCl2 (X = F)", "ωB97M-V": 9.37}, {"member": "CoCl3 (X = Cl)", "ωB97M-V": 12.1}, {"member": "CoCl2Br (X = Br)", "ωB97M-V": 13.4}, {"member": "CoCl2(NH2) (X = NH2, amido)", "note": "In B2GP-PLYP-D3(BJ), CoCl2(NH2) slid away from the electronic state that it started in.", "ωB97M-V": 12.7}, {"member": "CoCl2(OH) (X = OH, hydroxo)", "ωB97M-V": 10.4}]}]}